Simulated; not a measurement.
{"material": "amorphous SiO₂/largely crystalline HfO₂ with an oxide layer of 75% Mg and 25% B", "family": "dipole layers between amorphous silica and largely crystalline hafnia", "design": {"dopant": "Mg", "codopant": "B", "share": 25}, "added_cations_1e14_per_cm2": {"B": 1.81, "Mg": 5.44}, "method": "Learned potentials made this structure. NEP89 quenched the two films, and PET-MAD relaxed them, and then, with every mass set to 25 u, melted the middle of the stack at 5000 K, held it at 3200 K for 4.5 ps, cooled it to 1400 K in 9 ps and then to 100 K, and relaxed it. r²SCAN at 500 eV (PAW, Γ point, dipole correction) then relaxed it for up to 12 steps, towards 0.12 eV/Å. Atoms tagged 0 stayed where the potentials put them, and those tagged 2 moved as one body. The undoped stacks' and crystalline oxides' values were calculated beforehand in the DFT code, with the same PAW files. A threshold shift is the vacuum step of a blank, which is the same stack with a layer of HfO₂, less this stack's.", "check_against_measurements": "This method missed its check: for six elements, differences between mean shifts were 0.32 V off, where 0.25 was allowed and predicting no change gives 0.44. That supports a large change's direction, and not its size. The other quantities are unchecked.", "limits": "There is no silicon channel, gate metal or fixed charge, and the layer was put at the interface by hand. The potentials have no explicit long-range electrostatics. PET-MAD's energies favour large dipoles more than r²SCAN's do, so it probably exaggerates differences between layers. The slab's free faces can set its gap. The melt's height is fixed by an assumed volume for each oxide, which the added thickness mostly repeats.", "note": "This is one small glass. Its step scatters from glass to glass by 0.6 to 1.2 V, depending on the layer, so only the mean of many is a prediction. A state's shares are as the DFT code divides it among the atoms, and another division would give other shares.", "zero_of_the_shifts": "The blank only adds HfO₂ to HfO₂, which should shift nothing, yet its vacuum step lies 0.26 ± 0.05 V from that of the stack with no layer, for an unknown cause. So the zero of these shifts is unsure by about that much, and those from the blank were mostly more negative than the measured ones. This layer's mean shift is negative from the blank and positive from the stack with no layer, so the calculation doesn't show which way it moves a threshold.", "threshold_shift_of_all_cells_V": {"mean": -0.248, "standard_error": 0.075, "cells": 127, "mean_from_the_stack_with_no_layer": 0.017}, "r2SCAN": {"vacuum_step_hafnia_less_silica_eV": -1.343, "slab_gap_eV": 4.182, "highest_filled_state_shares": {"O": 0.94, "Si": 0.0, "Hf": 0.06, "Mg": 0.0, "B": 0.0}, "lowest_empty_state_shares": {"O": 0.41, "Si": 0.0, "Hf": 0.58, "Mg": 0.0, "B": 0.0}, "threshold_shift_V": 0.459, "largest_force_left_eV_per_angstrom": 0.118, "dopants": {"B": {"effective_coordination_number": 3.44, "oxygen_bond_angstrom": 1.42, "share_of_its_oxygens_on_Si": 0.17, "share_of_its_oxygens_on_Hf": 0.67}, "Mg": {"effective_coordination_number": 3.8, "oxygen_bond_angstrom": 1.997, "share_of_its_oxygens_on_Si": 0.82, "share_of_its_oxygens_on_Hf": 0.27}}, "Si_O_Si_bridges": 40, "oxygens_on_one_Si": 15, "O_O_bonds": 0}, "structure_from_the_learned_potentials": {"cell_angstrom": [10.5, 10.5, 28.0], "elements": "O Si O O O O Si O O O Si O O Si O O Si Si Si O O Si O O O Si Si O Si O O O Si O O Si Si O O Si O Si O Si O O O O Si Si O O Si O O Si O O Si O O O O O O O Si O O O Si O O O Hf O O O O O Hf O O Hf O O Hf O O O Hf O O O Hf O O O Hf O Hf O O O O O O O O O O O Hf O O Hf Hf Hf O O Hf O O Hf Hf Hf Hf Hf Hf Hf O O O Hf Hf Hf O O O O O O Hf O O O O Mg O O Mg Mg Mg Mg O B O O B O Mg", "tags": "01001000101100110111010010110011010010011000100000010010000101110110111111221222111211221221211221211122211212222211212222212122211111112111121211111111111111111", "positions_angstrom": [[7.891, 5.193, 6.308], [5.944, 2.454, 14.005], [6.822, 0.282, 8.038], [1.609, 0.13, 7.988], [0.535, 1.404, 10.153], [0.536, 1.276, 5.867], [8.693, 3.921, 6.972], [8.406, 7.182, 8.009], [8.132, 7.67, 11.865], [0.491, 7.145, 7.902], [8.95, 4.559, 10.1], [8.132, 1.87, 9.658], [2.058, 3.404, 5.358], [9.74, 7.282, 8.948], [9.647, 6.061, 10.111], [7.087, 8.834, 9.856], [4.563, 2.6, 8.247], [2.209, 7.68, 11.427], [3.238, 5.006, 11.182], [7.437, 4.607, 10.741], [5.439, 8.671, 7.741], [8.423, 8.908, 10.834], [3.94, 5.146, 5.219], [1.858, 6.798, 5.629], [2.977, 5.162, 9.626], [4.308, 0.776, 5.918], [6.265, 4.223, 11.786], [0.746, 7.669, 12.0], [6.03, 9.64, 8.892], [7.02, 7.79, 5.835], [8.562, 5.693, 14.158], [3.971, 0.724, 12.273], [7.302, 1.797, 8.304], [9.667, 8.653, 9.799], [4.41, 7.724, 5.474], [0.564, 7.515, 6.305], [7.015, 5.265, 14.399], [9.622, 7.086, 5.677], [4.414, 2.258, 5.169], [0.661, 3.773, 12.33], [6.707, 1.067, 14.541], [1.221, 1.483, 8.791], [6.127, 2.892, 8.344], [3.434, 6.524, 5.955], [4.684, 4.195, 11.359], [3.928, 3.719, 7.292], [5.436, 10.142, 5.561], [4.317, 1.161, 7.51], [8.194, 6.815, 6.429], [3.628, 3.622, 5.703], [8.135, 2.38, 7.02], [3.046, 6.338, 12.037], [0.884, 2.815, 6.287], [3.536, 6.479, 7.565], [5.674, 9.118, 12.26], [1.424, 10.497, 6.367], [8.848, 4.271, 8.533], [2.868, 0.084, 5.63], [5.616, 8.594, 6.124], [9.916, 3.69, 11.155], [0.703, 9.109, 6.048], [6.295, 5.408, 12.911], [2.196, 3.831, 11.686], [4.86, 10.083, 9.962], [10.112, 3.799, 6.199], [3.629, 2.351, 9.537], [3.574, 6.633, 9.163], [1.507, 2.741, 7.804], [4.959, 6.829, 9.945], [6.92, 3.603, 14.784], [4.414, 9.842, 11.552], [2.42, 7.628, 9.788], [9.462, 8.912, 18.588], [6.587, 0.854, 19.26], [10.154, 0.732, 21.301], [8.406, 10.116, 21.014], [10.199, 0.884, 19.224], [6.654, 9.794, 22.826], [8.405, 7.392, 20.822], [8.402, 2.142, 20.815], [9.928, 5.218, 15.662], [2.9, 3.352, 18.496], [6.35, 6.158, 15.511], [4.903, 8.646, 22.403], [0.014, 6.217, 19.115], [0.325, 4.981, 13.301], [1.403, 8.648, 22.407], [1.402, 4.869, 21.017], [5.309, 1.586, 16.946], [4.903, 10.116, 21.012], [8.403, 3.393, 22.401], [8.592, 4.832, 17.124], [8.404, 4.867, 21.015], [9.305, 7.237, 16.343], [8.417, 0.129, 18.505], [3.155, 2.101, 22.77], [3.158, 7.352, 22.779], [9.337, 1.356, 13.679], [6.654, 5.981, 21.306], [3.078, 0.719, 19.025], [8.602, 1.956, 15.525], [1.399, 1.046, 16.9], [4.901, 4.868, 21.015], [6.65, 7.353, 22.774], [6.652, 2.101, 22.768], [3.265, 5.992, 19.184], [7.238, 9.597, 17.266], [4.9, 7.393, 20.819], [1.087, 5.76, 16.73], [4.901, 2.142, 20.815], [10.15, 2.1, 22.774], [1.403, 10.117, 21.014], [3.153, 0.732, 21.3], [1.4, 7.395, 20.824], [6.687, 8.85, 15.004], [8.422, 3.682, 18.662], [8.405, 8.645, 22.405], [1.578, 5.024, 18.526], [3.152, 9.794, 22.827], [1.4, 2.144, 20.817], [4.902, 3.393, 22.401], [10.155, 9.792, 22.83], [10.151, 7.35, 22.783], [0.236, 7.797, 17.742], [10.153, 5.983, 21.309], [1.373, 1.945, 18.701], [1.402, 3.395, 22.403], [6.655, 0.73, 21.299], [3.152, 5.983, 21.307], [5.649, 10.302, 16.116], [0.96, 9.329, 16.35], [0.123, 3.566, 18.681], [6.443, 3.738, 18.907], [7.311, 7.618, 16.534], [4.411, 7.619, 18.776], [5.065, 2.349, 18.708], [6.652, 4.541, 22.828], [6.126, 7.032, 18.11], [3.712, 10.232, 15.488], [8.249, 2.054, 17.559], [2.373, 8.192, 18.146], [10.153, 4.54, 22.831], [2.755, 9.961, 17.281], [3.151, 4.541, 22.83], [8.486, 10.231, 11.727], [10.006, 3.264, 15.479], [6.462, 2.746, 12.437], [9.285, 1.419, 11.08], [3.088, 8.965, 11.842], [4.671, 9.288, 17.657], [6.162, 7.445, 11.299], [9.761, 6.585, 12.489], [7.211, 9.737, 13.297], [3.083, 0.957, 14.093], [0.88, 2.261, 12.939], [0.514, 0.169, 16.014], [4.38, 2.505, 14.143], [9.618, 0.391, 16.246], [0.186, 1.4, 13.778], [0.977, 0.624, 14.598], [3.701, 2.361, 11.399]]}, "structure_after_r2SCAN": {"cell_angstrom": [10.5, 10.5, 28.0], "elements": "O Si O O O O Si O O O Si O O Si O O Si Si Si O O Si O O O Si Si O Si O O O Si O O Si Si O O Si O Si O Si O O O O Si Si O O Si O O Si O O Si O O O O O O O Si O O O Si O O O Hf O O O O O Hf O O Hf O O Hf O O O Hf O O O Hf O O O Hf O Hf O O O O O O O O O O O Hf O O Hf Hf Hf O O Hf O O Hf Hf Hf Hf Hf Hf Hf O O O Hf Hf Hf O O O O O O Hf O O O O Mg O O Mg Mg Mg Mg O B O O B O Mg", "tags": "01001000101100110111010010110011010010011000100000010010000101110110111111221222111211221221211221211122211212222211212222212122211111112111121211111111111111111", "positions_angstrom": [[7.891, 5.193, 6.308], [6.059, 2.629, 13.921], [6.822, 0.282, 8.038], [1.609, 0.13, 7.988], [0.543, 1.433, 10.159], [0.536, 1.276, 5.867], [8.693, 3.921, 6.972], [8.406, 7.182, 8.009], [8.165, 7.727, 11.808], [0.491, 7.145, 7.902], [8.994, 4.599, 10.077], [8.136, 1.894, 9.655], [2.058, 3.404, 5.358], [9.74, 7.282, 8.948], [9.705, 6.088, 10.108], [7.091, 8.844, 9.836], [4.563, 2.6, 8.247], [2.257, 7.841, 11.379], [3.317, 5.183, 11.153], [7.488, 4.732, 10.684], [5.439, 8.671, 7.741], [8.444, 8.952, 10.771], [3.94, 5.146, 5.219], [1.858, 6.798, 5.629], [2.948, 5.3, 9.62], [4.308, 0.776, 5.918], [6.314, 4.365, 11.717], [0.78, 7.798, 11.908], [6.03, 9.64, 8.892], [7.02, 7.79, 5.835], [8.691, 5.8, 13.965], [4.102, 0.863, 12.229], [7.302, 1.797, 8.304], [9.678, 8.686, 9.739], [4.41, 7.724, 5.474], [0.564, 7.515, 6.305], [7.152, 5.434, 14.287], [9.622, 7.086, 5.677], [4.414, 2.258, 5.169], [0.768, 3.91, 12.241], [6.866, 1.24, 14.355], [1.221, 1.483, 8.791], [6.127, 2.892, 8.344], [3.434, 6.524, 5.955], [4.743, 4.337, 11.294], [3.928, 3.719, 7.292], [5.436, 10.142, 5.561], [4.317, 1.161, 7.51], [8.194, 6.815, 6.429], [3.628, 3.622, 5.703], [8.135, 2.38, 7.02], [3.11, 6.515, 12.008], [0.884, 2.815, 6.287], [3.536, 6.479, 7.565], [5.687, 9.187, 12.229], [1.424, 10.497, 6.367], [8.848, 4.271, 8.533], [2.868, 0.084, 5.63], [5.616, 8.594, 6.124], [9.975, 3.756, 11.137], [0.703, 9.109, 6.048], [6.342, 5.562, 12.837], [2.297, 3.998, 11.64], [4.87, 10.126, 9.934], [10.112, 3.799, 6.199], [3.641, 2.383, 9.54], [3.606, 6.731, 9.137], [1.507, 2.741, 7.804], [4.996, 6.862, 9.932], [7.048, 3.782, 14.678], [4.448, 9.949, 11.528], [2.514, 7.798, 9.746], [9.756, 9.136, 18.288], [6.915, 1.173, 18.996], [10.484, 1.07, 21.028], [8.736, 10.454, 20.741], [10.519, 1.162, 18.958], [6.984, 10.132, 22.552], [8.735, 7.73, 20.548], [8.731, 2.48, 20.541], [10.193, 5.405, 15.39], [3.217, 3.627, 18.195], [6.568, 6.39, 15.39], [5.233, 8.984, 22.13], [0.331, 6.494, 18.857], [0.468, 5.147, 13.191], [1.732, 8.986, 22.133], [1.732, 5.207, 20.743], [5.657, 1.87, 16.691], [5.233, 10.454, 20.738], [8.732, 3.731, 22.127], [8.876, 5.089, 16.896], [8.734, 5.205, 20.741], [9.591, 7.449, 16.019], [8.744, 0.378, 18.25], [3.484, 2.439, 22.497], [3.488, 7.69, 22.506], [9.516, 1.495, 13.446], [6.983, 6.319, 21.032], [3.371, 1.013, 18.774], [8.781, 2.148, 15.318], [1.651, 1.274, 16.657], [5.231, 5.206, 20.742], [6.98, 7.691, 22.5], [6.982, 2.439, 22.495], [3.594, 6.241, 18.93], [7.501, 9.816, 17.095], [5.229, 7.731, 20.546], [1.348, 5.972, 16.456], [5.231, 2.48, 20.541], [10.479, 2.438, 22.5], [1.732, 10.455, 20.74], [3.482, 1.07, 21.026], [1.73, 7.733, 20.551], [6.894, 9.048, 14.87], [8.735, 3.947, 18.441], [8.734, 8.983, 22.132], [1.89, 5.309, 18.26], [3.482, 10.132, 22.553], [1.729, 2.482, 20.543], [5.232, 3.731, 22.127], [10.485, 10.13, 22.556], [10.48, 7.688, 22.509], [0.512, 8.013, 17.425], [10.482, 6.321, 21.035], [1.683, 2.235, 18.422], [1.731, 3.733, 22.129], [6.985, 1.068, 21.025], [3.482, 6.321, 21.034], [5.904, 10.516, 15.988], [1.205, 9.56, 16.152], [0.445, 3.849, 18.428], [6.755, 4.047, 18.64], [7.624, 7.846, 16.348], [4.737, 7.847, 18.526], [5.376, 2.675, 18.434], [6.982, 4.879, 22.555], [6.475, 7.272, 17.944], [3.966, 10.446, 15.348], [8.556, 2.324, 17.331], [2.663, 8.365, 17.844], [10.482, 4.878, 22.557], [3.001, 10.182, 17.104], [3.481, 4.879, 22.557], [8.509, 10.285, 11.641], [10.181, 3.435, 15.23], [6.555, 2.9, 12.35], [9.297, 1.491, 11.098], [3.081, 9.148, 11.832], [4.934, 9.577, 17.544], [6.184, 7.495, 11.31], [9.804, 6.7, 12.369], [7.257, 9.897, 13.156], [3.222, 1.144, 14.015], [1.086, 2.42, 12.837], [0.735, 0.375, 15.814], [4.494, 2.709, 14.04], [9.838, 0.603, 16.059], [0.364, 1.528, 13.592], [1.15, 0.752, 14.404], [3.744, 2.508, 11.388]]}, "run_times": ["melt and quench of 2 cells with the learned potential PET-MAD, 64 runs (161 atoms): 2,740 to 5,607 s each on 4 vCPUs (AMD EPYC, Intel Xeon).", "r²SCAN relaxation, 128 runs (161 atoms): 110 to 922 s each on 16 vCPUs (AMD EPYC, Intel Xeon).", "HSE06 single point, 4 runs (161 atoms): 529 to 701 s each on 16 vCPUs (AMD EPYC, Intel Xeon)."]}